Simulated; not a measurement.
{"formula": "Sr2Sn", "space_group": "Pnma", "property": "surface energy and band edges", "of": {"face": "(1 0 0)", "termination": "Sr, with Sr at 1.13 Å and 2 Sn at 1.94 Å beneath it as cut"}, "method": {"name": "r²SCAN on a slab, with HSE06 for the band edges that are marked so", "program": "dft", "known_error": "In our tests on ten faces, ionisation energies were on average 0.4 eV off in HSE06 and 0.8 in r²SCAN, and up to 1.1 and 1.7 too low (MgO), and seven faces' affinities 0.3 and 0.4 eV off on average, and up to 0.9 and 1.2; the surface energy is untested."}, "notes": ["The cut breaks 18.4 Sr–Sr (3.95 to 4.47 Å) and 11.0 Sr–Sn (3.42 to 3.62 Å) bonds per nm², for the two new faces together.", "The Sr–Sr pairs were taken for bonds by their distances alone. Here those atoms are at most weakly bonded to each other, so those pairs are better read as contacts.", "The slab is bare and stoichiometric. A learned potential (PET-OMat) chose its cut and starting positions, from which r²SCAN relaxed it, with its middle held. A reconstruction may have been missed.", "The values leave out spin–orbit coupling."], "caution": "The crystal's structure or ground state is in some doubt; see the notes after the results.", "structure": {"cell": {"a": 8.462, "b": 5.377, "c": 10.102}, "sites": [["Sr", "4c", 0.0205, 0.25, 0.1793], ["Sr", "4c", 0.1544, 0.25, 0.5745], ["Sn", "4c", 0.2518, 0.25, 0.8941]], "relaxed_in": "r²SCAN", "starting_structure": "a measured one from the Crystallography Open Database", "slab": {"atoms": 36, "thickness_A": 25.4, "surface_cell": {"a": 5.38, "b": 10.1, "gamma": 90.0}}}, "values": {"surface_energy_J_per_m2": 0.58, "ionisation_energy_eV": 2.29, "electron_affinity_eV": 1.77, "ionisation_energy_hse06_eV": 2.35, "electron_affinity_hse06_eV": 1.76, "gap_at_face_eV": 0.52, "tensile_surface_stress_averaged_over_directions_N_per_m": 0.8, "outer_atoms_move_out_from_slab_middle_A": {"Sr": -0.38}}, "ground_state": {"method": "r²SCAN", "program": "dft", "energy_above_hull_meV_per_atom": 0, "magnetic_order": "none"}, "notes_on_the_results": {"notes": ["Another cut of this face gives 0.68 J/m².", "The remaining notes are on the crystal's structure and ground state.", "Learned potentials relaxed some other structures of this formula and put them higher, and DFT didn't calculate them, so one may still be lower.", "At its size, the gap in r²SCAN is typically 20 to 40% too narrow, by our tests, and can be under half the real one."]}, "run_times": {"this_property": ["The learned potential PET-OMat, first guess at the structure, which DFT may not use (12 atoms): 9 s on 4 vCPUs (AMD EPYC).", "The learned potential PET-OMat, screening and relaxations of candidate slabs, 3 runs (at most 128 atoms): from 51 s (1 face) to 4.1 min (13 faces) on 16 vCPUs (AMD EPYC), summing to 6.4 min.", "r²SCAN relaxation in a fixed cell, 11 runs (cell with vacuum): from 19 s (24 atoms, 15 k-points, 5 steps) to 62 s (36 atoms, 21 k-points, 4 steps) on 16 vCPUs (AMD EPYC), summing to 6.4 min.", "r²SCAN single point, 11 runs: from 18 s (24 atoms, 18 k-points, cell with vacuum) to 59 s (36 atoms, 24 k-points, cell with vacuum) on 16 vCPUs (AMD EPYC), summing to 5.7 min.", "r²SCAN single point, 8 runs: from 17 s (12 atoms, 72 k-points) to 54 s (24 atoms, 8 k-points, cell with vacuum) on 4 vCPUs (AMD EPYC), summing to 4.3 min.", "r²SCAN single point with band energies, 5 runs (36 atoms, cell with vacuum): from 48 s (18 k-points, bands at 18 k-points) to 84 s (55 k-points, bands at 18 k-points) on 16 vCPUs (AMD EPYC), summing to 5.2 min.", "r²SCAN single point with band energies, 2 runs (12 atoms, bands at 1 k-point): 16 s (32 k-points) and 16 s (54 k-points) on 4 vCPUs (AMD EPYC).", "HSE06 single point with band energies (12 atoms, 32 k-points, bands at 2 k-points): 21 s on 32 vCPUs (AMD EPYC).", "HSE06 single point, 5 runs (24 atoms, cell with vacuum): from 4.8 min (6 k-points) to 45 min (8 k-points) on 16 vCPUs (AMD EPYC), summing to 76 min.", "Together these used 27 vCPU-hours.", "These runs were for 5 cuts of its faces together."]}}